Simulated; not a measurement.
{"formula": "NaLi2(NH)(NH2)", "space_group": "Pm", "property": "effective masses", "method": {"name": "r²SCAN without spin–orbit coupling or phonons, as the bare bands' conductivity masses, averaged over each edge's carriers at 300 K", "program": "The DFT code and BoltzTraP2 26.3.1", "known_error": "In our tests against HSE06 with spin–orbit coupling, r²SCAN's mean masses were 8% off for the electrons of 12 semiconductors and 13% off for the holes of nine, which were mostly too light."}, "notes": ["A carrier's mass is the harmonic mean over directions.", "The distance to the next band is the least at one k-point, among the states within 0.1 eV of the edge.", "Values are capped at 50 mₑ. A heavier mass is only rough, and the interpolation's noise can make it far too light.", "Coordinates of k are in the reciprocal axes of the conventional cell.", "The remaining notes are on the crystal's structure and ground state.", "The gap in r²SCAN is typically 20 to 30% too narrow, by our tests."], "values": {"electron_mass_mₑ": 0.49, "electron_masses_by_direction_mₑ": {"at 7° from [10−1]": 0.43, "along b": 0.48, "at 20° from [101]": 0.59}, "electron_density_of_states_mass_mₑ": 0.48, "effective_density_of_conduction_states_at_300_K_per_cm3": 8.4e+18, "conduction_bottom_at": "Γ", "distance_to_the_next_conduction_band_eV": 2.78, "hole_mass_mₑ": 2.1, "hole_masses_by_direction_mₑ": {"along b": 0.8, "along a": 4.8, "normal to the ab plane": "over 50"}, "hole_density_of_states_mass_mₑ": 5.3, "effective_density_of_valence_states_at_300_K_per_cm3": 3e+20, "valence_top_at": "zone-boundary point k = (0.5, 0, −0.5)", "distance_to_the_next_valence_band_eV": 0.97}, "structure": {"cell": {"a": 3.575, "b": 3.574, "c": 5.706, "beta": 101.53}, "sites": [["Na", "1a", 0, 0, 0], ["Li", "1a", 0.3164, 0, 0.6153], ["Li", "1b", 0.8224, 0.5, 0.6435], ["N", "1a", 0.771, 0, 0.4008], ["N", "1b", 0.3604, 0.5, 0.802], ["H", "1b", 0.4982, 0.5, 0.9782], ["H", "2c", 0.6322, 0.2186, 0.3053]], "relaxed_in": "r²SCAN", "starting_structure": "a calculated one, made by putting other elements into a structure from the Materials Project or the Crystallography Open Database and relaxing it with the learned potential PET-OMat"}, "ground_state": {"method": "r²SCAN", "program": "dft", "energy_above_hull_meV_per_atom": 16, "magnetic_order": "none"}, "notes_on_the_results": {"notes": ["Holes, whose edge lies at the zone-boundary point k = (0.5, 0, −0.5): 0.80 mₑ along b, 4.81 along a and 180 normal to the ab plane, with a harmonic mean of 2.05. Their density-of-states mass, with all bands and valleys, is 5.27 mₑ. At the edge's own wavevector, the next band lies 1.34 eV lower. Among the states within 0.1 eV of the edge, that vertical distance falls to about 0.97 eV."]}, "run_times": {"this_property": ["r²SCAN single point with band energies, 6 runs (8 atoms, 120 k-points): from 5 s (bands at 1 k-point) to 14 s (bands at 218 k-points) on 4 vCPUs (Intel Xeon), summing to 58 s.", "BoltzTraP2, band interpolation and Boltzmann transport (8 atoms, 3 bands, 729 irreducible k-points): 14 s on 4 vCPUs (AMD EPYC).", "Together these used 4.8 vCPU-minutes."]}}